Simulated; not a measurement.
{"formula": "BaWN3", "space_group": "P1", "property": "band gap", "method": {"name": "HSE06, without phonons or spin–orbit coupling, but for the values that name the coupling", "program": "dft", "known_error": "In our tests on 150 semiconductors to which it gave 1 to 4 eV, HSE06 missed the measured gap by 0.3 eV on average, and was up to about 1 eV too narrow in ionic ones."}, "notes": ["The change that spin–orbit coupling makes to the gap is from HSE06 made self-consistent with it.", "Coordinates of k are in the reciprocal axes of the conventional cell."], "caution": "The crystal's structure or ground state is in some doubt; see the notes after the results.", "values": {"band_gap_eV": 1.77, "gap_type": "indirect", "valence_top_at": "zone-boundary point k = (0.5, 0.5, −0.5)", "conduction_bottom_at": "Γ", "least_direct_gap_eV": 2.17, "least_direct_gap_at": "Γ", "band_gap_with_spin_orbit_eV": 1.73, "least_direct_gap_with_spin_orbit_eV": 2.17}, "structure": {"cell": {"a": 3.722, "b": 6.61, "c": 6.881, "alpha": 111.93, "beta": 95.76, "gamma": 91.08}, "sites": [["Ba", "1a", 0, 0, 0], ["Ba", "1a", 0.0499, 0.5378, 0.4755], ["W", "1a", 0.4686, 0.5105, 0.9917], ["W", "1a", 0.5409, 0.0359, 0.4859], ["N", "1a", 0.0641, 0.0992, 0.4343], ["N", "1a", 0.505, 0.3424, 0.1423], ["N", "1a", 0.5158, 0.8004, 0.1824], ["N", "1a", 0.5461, 0.8783, 0.6452], ["N", "1a", 0.6443, 0.3697, 0.6987], ["N", "1a", 0.942, 0.4842, 0.8613]], "relaxed_in": "r²SCAN", "starting_structure": "a calculated one from the Alexandria database"}, "ground_state": {"method": "r²SCAN", "program": "dft", "energy_above_hull_meV_per_atom": 45, "band_gap_eV": 1.14, "band_gap_with_spin_orbit_eV": 1.1, "magnetic_order": "none"}, "notes_on_the_results": {"notes": ["The remaining notes are on the crystal's structure and ground state.", "Another structure of this formula, one from the Materials Project in space group P2_1/c, lies 8 meV per atom below the crystal."]}, "run_times": {"this_property": ["HSE06 single point with band energies, 2 runs (10 atoms): 13 s (30 k-points, bands at 2 k-points) and 27 s (112 k-points, bands at 4 k-points) on 16 vCPUs (AMD EPYC).", "HSE06+SOC single point with band energies (10 atoms, 30 k-points, bands at 2 k-points): 91 s on 16 vCPUs (AMD EPYC).", "Together these used 35 vCPU-minutes."]}}